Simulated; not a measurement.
{"formula": "TlSrPuBr6", "space_group": "P-31c", "property": "effective masses", "method": {"name": "r²SCAN+rVV10 without spin–orbit coupling or phonons, as the bare bands' conductivity masses, averaged over each edge's carriers at 300 K", "program": "The DFT code and BoltzTraP2 26.3.1"}, "notes": ["A carrier's mass is the harmonic mean over directions.", "The distance to the next band is the least at one k-point, among the states within 0.1 eV of the edge.", "The masses are averaged over magnetic domains.", "A density-of-states mass is that of one band with both spins which would hold as many carriers.", "The moments are held in their order, which a real crystal may have lost at 300 K. Another order, even of nearly the same energy, can halve or double a heavy mass.", "Values are capped at 50 mₑ. A heavier mass is only rough, and the interpolation's noise can make it far too light.", "In reality an actinide's 5f bands are much changed by spin–orbit coupling and by correlation, which are left out, so the figures for any edge that is made of them are only a rough guide.", "The remaining notes are on the crystal's structure and ground state.", "A partly filled 5f shell has several states in r²SCAN, and a calculation can end in one that is up to 0.1 eV per atom above the lowest, with another gap and another ranking of the magnetic orders.", "r²SCAN puts the filled 5f levels of plutonium too high and the empty ones too low, so the real gap may be much wider than r²SCAN's, as it was by 1.5 to 2 eV in our tests of three dioxides.", "With spin–orbit coupling a gap in r²SCAN+rVV10 is usually too narrow, so it needn't be nearer the real one than the gap without.", "r²SCAN+rVV10 can choose the wrong magnetic order, or give one to a crystal that really has none."], "caution": "Some of these results are doubtful; see the notes after them.", "values": {"electron_mass_mₑ": "over 50", "electron_masses_by_direction_mₑ": {"in the ab plane": "over 50", "along c": "over 50"}, "electron_density_of_states_mass_mₑ": 15, "effective_density_of_conduction_states_at_300_K_per_cm3": 1.4e+21, "conduction_bottom_at": "M", "distance_to_the_next_conduction_band_of_its_spin_eV": 0.0, "distance_to_the_conduction_bottom_of_the_other_spin_eV": 1.65, "hole_mass_mₑ": "over 50", "hole_masses_by_direction_mₑ": {"in the ab plane": "over 50", "along c": "over 50"}, "hole_density_of_states_mass_mₑ": 22, "effective_density_of_valence_states_at_300_K_per_cm3": 2.6e+21, "valence_top_at": "L", "distance_to_the_next_valence_band_of_its_spin_eV": 0.0, "distance_to_the_valence_top_of_the_other_spin_eV": 1.02}, "structure": {"cell": {"a": 7.713, "c": 13.308}, "sites": [["Tl", "2b", 0, 0, 0], ["Sr", "2c", "1/3", "2/3", 0.25], ["Pu", "2d", "2/3", "1/3", 0.25], ["Br", "12i", 0.0156, 0.3718, 0.627]], "relaxed_in": "r²SCAN+rVV10", "starting_structure": "a calculated one from the Alexandria database"}, "ground_state": {"method": "r²SCAN+rVV10", "program": "dft", "energy_above_hull_meV_per_atom": 65, "magnetic_order": "ferromagnetic", "kind_of_order_is_decided_in_this_method": false}, "notes_on_the_results": {"notes": ["Electrons, whose edge lies at M: 62 mₑ in the ab plane and 93 along c, with a harmonic mean of 70. Their density-of-states mass, that of one band with both spins which would hold as many carriers as all their valleys do, is 14.9 mₑ. At the edge's own wavevector, the next band of its spin lies 0.04 eV higher. Among the states within 0.1 eV of the edge, that vertical distance falls to zero. The other spin's edge lies about 1.65 eV higher.", "The valence band comes within 0.02 eV of its top at M too.", "Holes, whose edge lies at L: 5600 mₑ in the ab plane and 7000 along c, with a harmonic mean of 6000. Their band comes within 0.02 eV of that edge at M, where the gap counts as direct. Their density-of-states mass, that of one band with both spins which would hold as many carriers as all their valleys do, is 22.1 mₑ. Two bands of one spin meet at the edge, to within 5 meV. The other spin's edge lies about 1.02 eV lower.", "HSE06 puts the valence top at Γ, so the holes' masses may differ from these.", "The gap of these bands, 1.09 eV, is well under HSE06's, 3.35, so their edges may be other states than the real ones, or have other shapes.", "The interpolation failed our checks on a uniform k-mesh of 96 points, so these masses are from one of 256, with any finer points near the band edges.", "The remaining notes are on the crystal's structure and ground state.", "The ground state's moments on plutonium are the spins alone, without the orbital moments that spin–orbit coupling brings. The real moments on plutonium, and their order, may be quite different, or they may vanish.", "The magnetic order is undecided, since the lowest states are too close to rank with confidence.", "A distortion to a lower symmetry strains the crystal by up to 0.3% and shifts atoms by up to 0.02 Å, which is averaged out in the structure that is given."], "on_the_method": {"known_error": "We have no test on magnets or on bands as narrow as its electrons' and holes', whose masses depend strongly on the functional, and whose real carriers often hop as small polarons."}}, "run_times": {"this_property": ["r²SCAN+rVV10 single point with band energies, 10 runs (18 atoms, 60 k-points, spin-polarised): from 2.5 min (bands at 1 k-point) to 20 min (bands at 320 k-points) on 16 vCPUs (Intel Xeon), summing to 95 min.", "BoltzTraP2, band interpolation and Boltzmann transport, 2 runs (18 atoms, 10 bands): 4 s (32 irreducible k-points) and 4 s (147 irreducible k-points) on 4 vCPUs.", "Together these used 25 vCPU-hours."]}}